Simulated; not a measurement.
{"formula": "K6SBr2Cl2", "space_group": "C2/m", "property": "refractive index and optical absorption", "method": {"name": "r²SCAN+rVV10 by independent particles, moved to HSE06's gap, without excitons, local fields, phonons or spin–orbit coupling", "program": "dft", "known_error": "In our tests on 54 crystals with direct gaps over 1.2 eV, it missed the refractive index measured below the gap by 3% on average, while Abbe numbers were about a quarter too high, and absorption near the edge was often only half the measured."}, "notes": ["The onsets share the error of HSE06's gap. In our tests on 150 semiconductors to which it gave 1 to 4 eV, HSE06 missed the measured gap by 0.3 eV on average, and was up to about 1 eV too narrow in ionic ones.", "The remaining notes are on the crystal's structure and ground state.", "The gap in r²SCAN+rVV10 is typically 20 to 30% too narrow, by our tests."], "structure": {"cell": {"a": 7.926, "b": 13.602, "c": 7.936, "beta": 110.09}, "sites": [["K", "4i", 0.2299, 0, 0.7723], ["K", "8j", 0.2244, 0.1704, 0.2151], ["S", "2a", 0, 0, 0], ["Br", "4h", 0, 0.1763, 0.5], ["Cl", "4g", 0, 0.3425, 0]], "relaxed_in": "r²SCAN+rVV10", "starting_structure": "a calculated one from the Alexandria database"}, "values": {"refractive_index_at_long_wavelengths": 1.59, "electronic_permittivity": 2.52, "refractive_index_at_589_nm": 1.63, "refractive_index_at_589_nm_by_polarisation": {"along b": 1.61, "at 26° from a": 1.63, "at 46° from c": 1.65}, "birefringence_at_long_wavelengths": 0.021, "birefringence_at_589_nm": 0.04, "abbe_number": 15, "onset_of_direct_absorption_at_1_per_μm_eV": 2.93, "onset_above_band_gap_eV": 0.09, "onset_of_direct_absorption_at_10_per_μm_eV": 3.61, "direct_absorption_at_589_nm_per_μm": 0, "efficiency_of_an_ideal_solar_cell_0.5_μm_thick_by_direct_absorption_percent": 5.2}, "ground_state": {"method": "r²SCAN+rVV10", "program": "dft", "energy_above_hull_meV_per_atom": 64, "magnetic_order": "none"}, "notes_on_the_results": {"notes": ["Every transition is moved up by 0.75 eV, which makes the least direct gap 2.84 eV, as in HSE06. That is also its band gap.", "The transition across r²SCAN+rVV10's least direct gap, at Γ, is weak: its Kane energy 2|p|²/m is 0.28 eV, as a mean over polarisations. The first transition at that point whose mean Kane energy is 1 eV or more lies 2.54 eV higher.", "Some polarisation reaches 1 per μm at 2.86 eV, and at 2.99 eV all of them do, a spread of 0.13 eV. The first polarisation lies at 21° from c and the last along b, 90° apart.", "Up to 10 eV, the mean ε₂, smoothed by 0.1 eV, has 5 peaks, of which the lowest in energy and the most prominent are 0.69 at 3.6 eV, 1.4 at 5.9 eV, 1.7 at 7.4 eV and 2.8 at 8.7 eV.", "Sunlight (AM1.5G) offers 2.8 mA/cm² above the band gap of 2.84 eV, of which a film 500 nm thick on a mirror, with no reflection at its front, absorbs 2.2. With only the radiative loss of a perfect absorber with that gap, a film's efficiency would be 5.2%."]}, "run_times": {"this_property": ["HSE06 single point with band energies (11 atoms, 3×3×3 k-mesh, bands at 5 k-points): 21 s on 16 vCPUs (Intel Xeon).", "r²SCAN+rVV10 single point with independent-particle optics (11 atoms, 36 k-points, 113 bands, k·p interpolation between the k-points): 68 s on 4 vCPUs (Intel Xeon).", "r²SCAN+rVV10 single point with independent-particle optics (11 atoms, 36 k-points, 1 k-point for the optics, 24 empty bands): 53 s on 4 vCPUs (Intel Xeon).", "Together these used 14 vCPU-minutes."]}}